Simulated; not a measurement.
{"formula": "Mg2GaAs", "space_group": "R-3m", "property": "Bader charges", "method": {"name": "r²SCAN, with Bader's analysis of the density", "program": "our DFT code", "known_error": "In our tests on over 100 crystals, our DFT code's and VASP's mean charges of an element differed by 0.01 e in the median, and by about 0.3 e at most, in perchlorates, where our DFT code's match a calculation with all the electrons."}, "notes": ["A Bader charge is not an oxidation state: in a salt it's usually smaller, and in an alloy it also counts how the atoms share the space.", "Our own script averages the atoms' charges, and gives any maximum of the density on a bond between two like atoms of a non-metal or metalloid to those atoms.", "Electrons between the atoms, as in an electride, count as an atom's unless the density has a maximum there."], "values": {"mean_charges_e": {"Mg": 1.59, "Ga": -0.71, "As": -2.47}, "mean_basin_volumes_Å3": {"Mg": 6.9, "Ga": 29.0, "As": 43.3}}, "structure": {"cell": {"a": 4.208, "c": 33.739}, "sites": [["Mg", "6c", 0, 0, 0.0985], ["Mg", "6c", 0, 0, 0.3052], ["Ga", "6c", 0, 0, 0.1786], ["As", "6c", 0, 0, 0.3875]], "relaxed_in": "r²SCAN", "starting_structure": "a calculated one from the Alexandria database"}, "ground_state": {"method": "r²SCAN", "program": "our DFT code", "energy_above_hull_meV_per_atom": 92, "magnetic_order": "none"}, "run_times": {"this_property": ["Our DFT code, r²SCAN single point with Bader charges (8 atoms, 675 k-points): 28 s on 4 vCPUs (Intel Xeon)."]}}